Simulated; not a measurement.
{"formula": "BaSr7Ti8O24", "space_group": "Pm-3m", "property": "dielectric response", "method": {"name": "r²SCAN perturbation theory, at 0 K", "program": "dft", "known_error": "In our tests against measurements, in r²SCAN, electronic permittivities over 5, in transition metals' compounds, were typically 16% too high (12 crystals)."}, "notes": ["But for a few atoms, the crystal's cell is nearly 8 copies of a smaller one. The smaller cell's bands and phonon branches are folded into this one's zone, so a gap may be direct, or a state or mode lie at Γ, only by that folding.", "The indices and the reflectance, at normal incidence, hold well below the gap and above the vibrations, and the polarisability is by Clausius and Mossotti's relation.", "Tensors have x along a and y in the plane of a and b, and a Born tensor is that of the atom at its site's listed position, with a row for each direction of the field. An element's sites are numbered in the structure's order.", "The listed frequencies are harmonic, at Γ and transverse, with each degenerate set given once, and a negative one is imaginary. Stability away from Γ wasn't calculated.", "The remaining notes are on the crystal's structure and ground state.", "The gap in r²SCAN is typically 20 to 30% too narrow, by our tests."], "structure": {"cell": {"a": 7.836}, "sites": [["Ba", "1a", 0, 0, 0], ["Sr", "1b", 0.5, 0.5, 0.5], ["Sr", "3c", 0, 0.5, 0.5], ["Sr", "3d", 0.5, 0, 0], ["Ti", "8g", 0.2513, 0.2513, 0.2513], ["O", "12i", 0, 0.2532, 0.2532], ["O", "12j", 0.5, 0.2513, 0.2513]], "relaxed_in": "r²SCAN", "starting_structure": "a calculated one from the Materials Project"}, "values": {"static_permittivity": null, "electronic_permittivity": 5.69, "ionic_permittivity": null, "refractive_index": 2.39, "principal_refractive_indices": [2.386, 2.386, 2.386], "birefringence": 0.0, "reflectance_below_the_gap": 0.168, "electronic_polarisability_Å3_per_formula_unit": 70.1, "static_permittivity_tensor": null, "electronic_permittivity_tensor": [[5.69, 0, 0], [0, 5.69, 0], [0, 0, 5.69]], "born_charges_e": [{"site": "Ba", "mean": 2.72}, {"site": "Sr1", "mean": 2.5}, {"site": "Sr2", "mean": 2.52, "tensor": [[2.51, 0, 0], [0, 2.52, 0], [0, 0, 2.52]]}, {"site": "Sr3", "mean": 2.53, "tensor": [[2.55, 0, 0], [0, 2.52, 0], [0, 0, 2.52]]}, {"site": "Ti", "mean": 7.15}, {"site": "O1", "mean": -3.23, "tensor": [[-5.62, 0, 0], [0, -2.03, -0.06], [0, -0.06, -2.03]]}, {"site": "O2", "mean": -3.24, "tensor": [[-5.75, 0, 0], [0, -1.98, -0.01], [0, -0.01, -1.98]]}], "infrared_active_frequencies_cm-1": [-108, 107, 110, 117, 136, 161, 167, 267, 327, 442, 474, 525, 743], "permittivity_that_each_adds": null, "other_optical_frequencies_cm-1": [37, 47, 56, 70, 71, 97, 101, 105, 115, 170, 185, 255, 274, 277, 282, 293, 302, 330, 331, 343, 427, 430, 437, 465, 471, 476, 480, 481, 488, 502, 545, 546, 795, 830], "highest_polar_longitudinal_frequency_cm-1": 769}, "ground_state": {"method": "r²SCAN", "program": "dft", "energy_above_hull_meV_per_atom": 3, "magnetic_order": "none"}, "notes_on_the_results": {"notes": ["The static permittivity is too unsure to count as a result. A vibration at Γ is imaginary, at 108i cm⁻¹, so in r²SCAN the crystal would distort, unless zero-point motion or heat holds it. The ions' response holds only at a minimum. Moving the atoms along the vibration at 108i cm⁻¹ would lower the space group to P4mm, R3m or Amm2, or further, depending on how its components are combined. From the electrons and the real vibrations alone, the static permittivity would be 8.32. That leaves out a polar vibration that came out imaginary or at zero, so a real crystal's value may be far higher for a field along that vibration's dipole.", "The lowest optical vibration's kinetic energy is 64% O and 33% Ti, and the highest one's 100% O.", "By site, the lowest vibration's kinetic energy is 33% Ti, 33% O2 and 31% O1.", "The structure's symmetry forbids piezoelectricity."]}, "run_times": {"this_property": ["r²SCAN DFPT Γ-point phonons, permittivity and Born charges with their ground state (40 atoms, 32 k-points, further k-points of its own for the field's response): 2.4 min on 16 vCPUs (AMD EPYC)."]}}